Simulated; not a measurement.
{"formula": "BaMgAsF", "space_group": "P4/nmm", "property": "Seebeck coefficient against doping and temperature", "of": {"carriers": "electrons"}, "method": {"name": "Boltzmann equation at a constant relaxation time, on r²SCAN's bands with spin–orbit coupling", "program": "The DFT code and BoltzTraP2 26.3.1", "known_error": "In our only tests with gaps over 1 eV in r²SCAN, on three oxides and TiCoSb, whose gaps reach 2.2 eV, it fell short of all 14 measured coefficients, typically by a third. Our checks add no k-points between the lines that a note describes, so a value can occasionally be off by several times what they show, above all where many bands cross near an edge, as in a supercell."}, "notes": ["Each mass is that of one parabolic band with as many electrons and the same conductivity or Seebeck coefficient.", "The values without an axis are for grains of all orientations side by side.", "While one sign of carrier conducts, the coefficient depends on how the relaxation time changes with energy, and not on its length. The second set of values has scattering in proportion to the density of states, which in doped crystals missed measurements by more, nearly always falling short, and sometimes had the wrong sign.", "Doping only moves the Fermi level in the static crystal's bands, which is crude at 10²¹ per cm³. Phonon drag and polarons are left out, and whether the crystal can be so doped or so heated isn't calculated.", "The remaining notes are on the crystal's structure and ground state.", "The gap in r²SCAN is typically 20 to 30% too narrow, by our tests."], "caution": "Some of these results are doubtful; see the notes after them.", "values": {"net_doping_per_cm3": [1e+18, 1e+19, 1e+20, 1e+21], "seebeck_coefficient_microvolt_per_K": {"300 K": [-400, -211, -71, null], "600 K": [-496, -301, -131, null], "900 K": [-556, -360, -179, null]}, "seebeck_coefficient_with_scattering_by_density_of_states_microvolt_per_K": {"300 K": [-351, -164, -36, null], "600 K": [-438, -244, -79, null], "900 K": [-492, -295, -117, null]}, "seebeck_coefficient_by_axis_microvolt_per_K": {"a": {"300 K": [-401, -211, -72, null], "600 K": [-499, -304, -135, null], "900 K": [-561, -365, -185, null]}, "c": {"300 K": [-400, -210, -65, null], "600 K": [-486, -290, -112, null], "900 K": [-534, -337, -150, null]}}, "conductivity_over_relaxation_time_1e18_per_ohm_m_s": {"300 K": [0.058, 0.57, 5.1, null], "600 K": [0.053, 0.53, 4.8, null], "900 K": [0.049, 0.49, 4.6, null]}, "conductivity_over_relaxation_time_by_axis_1e18_per_ohm_m_s": {"a": {"300 K": [0.069, 0.68, 6.1, null], "600 K": [0.064, 0.63, 5.9, null], "900 K": [0.06, 0.59, 5.7, null]}, "c": {"300 K": [0.036, 0.35, 3.1, null], "600 K": [0.032, 0.31, 2.7, null], "900 K": [0.027, 0.27, 2.3, null]}}, "undoped_seebeck_coefficient_microvolt_per_K": {"900 K": -444}, "undoped_seebeck_coefficient_with_scattering_by_density_of_states_microvolt_per_K": {"900 K": -971}, "undoped_seebeck_coefficient_by_axis_microvolt_per_K": {"a": {"900 K": -340}, "c": {"900 K": -1124}}, "undoped_conductivity_over_relaxation_time_1e18_per_ohm_m_s": {"900 K": 6.1e-05}, "undoped_conductivity_over_relaxation_time_by_axis_1e18_per_ohm_m_s": {"a": {"900 K": 7.9e-05}, "c": {"900 K": 2.4e-05}}, "undoped_carriers_of_each_sign_per_cm3": {"900 K": 880000000000000.0}, "fermi_level_above_the_conduction_band_bottom_eV": {"300 K": [-0.05, 0.01, 0.15, null], "600 K": [-0.17, -0.04, 0.12, null], "900 K": [-0.31, -0.12, 0.09, null]}, "conductivity_mass_in_electron_masses": {"300 K": [0.49, 0.49, 0.55, null], "600 K": [0.53, 0.54, 0.58, null], "900 K": [0.58, 0.58, 0.62, null]}, "seebeck_mass_in_electron_masses": {"300 K": [0.48, 0.49, 0.52, null], "600 K": [0.51, 0.51, 0.54, null], "900 K": [0.54, 0.55, 0.57, null]}, "highest_power_factor_over_relaxation_time_1e10_W_per_m_K2_s": {"300 K": 2.9, "600 K": 8.3, "900 K": 19}, "doping_at_that_power_factor_per_cm3": {"300 K": 3e+19, "600 K": 1e+20, "900 K": 1e+21}, "seebeck_coefficient_at_that_power_factor_microvolt_per_K": {"300 K": -132, "600 K": -126, "900 K": -77}, "with_a_coefficient_of_at_least_100_microvolt_per_K": {"highest_power_factor_over_relaxation_time_1e10_W_per_m_K2_s": {"900 K": 16}, "doping_at_that_power_factor_per_cm3": {"900 K": 3e+20}, "seebeck_coefficient_at_that_power_factor_microvolt_per_K": {"900 K": -120}}, "gap_of_these_bands_eV": 1.86}, "structure": {"origin_choice": 2, "cell": {"a": 4.397, "c": 9.608}, "sites": [["Ba", "2c", 0.25, 0.25, 0.346], ["Mg", "2a", 0.75, 0.25, 0], ["As", "2c", 0.25, 0.25, 0.8401], ["F", "2b", 0.75, 0.25, 0.5]], "relaxed_in": "r²SCAN", "starting_structure": "a calculated one, made by putting other elements into a structure from the Materials Project or the Crystallography Open Database and relaxing it with the learned potential PET-OMat"}, "ground_state": {"method": "r²SCAN", "program": "dft", "energy_above_hull_meV_per_atom": 0, "magnetic_order": "none"}, "notes_on_the_results": {"notes": ["The bands have a gap of 1.86 eV, against a gap of 1.96 eV without spin–orbit coupling.", "Within 0.3 eV of their bottom, the conduction bands have minima at Γ (one valley).", "The sums count the calculated bands' states within 1.2 eV of the band edges, with BoltzTraP2's limit on the Fermi function's argument (fd._FD_XMAX) set to 60. For the second set, our script finds the mean squared velocity at each energy in bins of 0.005 meV, on up to eight randomly shifted k-meshes.", "BoltzTraP2 interpolated the bands from 437 k-points that symmetry leaves distinct, and misses further points near the edges by about 1 meV. The crystal's lattice planes lie up to 9.6 Å apart, so each k-point near a band edge was put on a line of 16 across the zone, at right angles to those planes. As a check, the sums were repeated with lines of half as many, and with a Fourier series that is smoother from one line to the next, each time with other random shifts. That changes the given tables of Seebeck coefficients and conductivities by 1% or less, with a coefficient's size taken as at least 86 μV/K and at most 500.", "The undoped values hang on the gap, and the coefficient above all on the assumption that electrons and holes have the same relaxation time. At 900 K they hold only for a perfect crystal, since a real one's defects can outnumber so few carriers. At 300 and 600 K so few carriers cross the gap that they aren't given.", "A null Seebeck coefficient at one doping is where the Fermi level would lie over 0.5 eV beyond the gap, which wasn't calculated.", "The highest power factor is sought among the dopings of 10¹⁷ to 10²¹ per cm³ that give the coefficient the carriers' own sign, and leave the Fermi level within 0.5 eV of the gap. At 900 K it is still rising at one of those limits. At 900 K its coefficient is under 100 μV/K in size, so the carriers' own conduction of heat would leave a poor thermoelectric."]}, "run_times": {"this_property": ["r²SCAN+SOC single point with band energies, 3 runs (8 atoms, 64 k-points): from 10 s (bands at 30 k-points) to 20 s (bands at 93 k-points) on 16 vCPUs (AMD EPYC), summing to 42 s.", "r²SCAN+SOC single point with band energies, 2 runs (8 atoms, 64 k-points, bands at 139 k-points): 51 s to 2.6 min each on 4 vCPUs (Intel Xeon).", "BoltzTraP2, band interpolation and Boltzmann transport, 3 runs (8 atoms, 7 bands): from 11 s (235 irreducible k-points) to 12 s (437 irreducible k-points) on 4 vCPUs (AMD EPYC), summing to 35 s.", "BoltzTraP2, band interpolation and search for valleys (8 atoms, 7 bands, 165 irreducible k-points): 2 s on 4 vCPUs (Intel Xeon).", "Together these used 27 vCPU-minutes."]}}